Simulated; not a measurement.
{"property": "capture of carriers at a defect's level", "host": "monoclinic HfO₂", "formula": "HfO2", "space_group": "P2_1/c", "defect": "W on a site of Hf next to an interstitial H", "symbol": "W_Hf–H_i", "level": "(-1/-2)", "method": "Every value is calculated by DFT, and not measured, in our plane-wave PAW DFT code. Each is under its method's name: the screened hybrid HSE06; DD-r²SCAN, which is r²SCAN with a share of 1/ε∞ = 0.22 of unscreened exact exchange; the middle-range hybrid HISS; or plain r²SCAN, whose gap is too narrow. The cell has 144 sites, on r²SCAN's lattice, with one mean-value k-point and smooth cutoffs centred on 510 eV (HSE06 and HISS) and 540 eV (DD-r²SCAN and r²SCAN). Each charge's start came from a search of many sites, shapes and spins in r²SCAN and HSE06, on an earlier build. HSE06 relaxed those starts. To find two states that a downhill path joins, one charge's structure is then given the other charge and relaxed. Each method relaxed both states at those spins, and followed each along the line through the minima, with closed shells kept unpolarised. Lower electronic states were searched for at both minima's structures, and not at the other points. The points take a looser SCF tolerance than the default, which moved a test's energy by under 0.2 meV. Where the carrier leaves its orbital on the defect, the difference of the two curves is extended as a straight line. Levels have Kumagai and Oba's correction (Phys. Rev. B 89, 195205), and count from that method's own band edges. The ions beyond the cell are added, as a second vibration that a point charge displaces, to the relaxation energies, Huang–Rhys factors, light, barriers and cross-sections. Cross-sections follow Alkauskas, Yan and Van de Walle (Phys. Rev. B 90, 075202), on each method's anharmonic curves. All take HSE06's electron–phonon coupling with the bands within 26 meV of the edge, uncorrected for the cell's charge, and a point charge's Sommerfeld factor at HSE06's harmonic mean mass. That analysis is by our own code. There is no spin–orbit coupling, dispersion term, vibrational entropy or narrowing of the gap by vibrations.", "lab_check": {"result": "This kind missed most of the marks that were set before it was compared with measurements. Only its levels passed. The figures are HSE06's, mostly for Si, Ge and GaN, and no gate oxide or silicon nitride was checked.", "levels": "Passed in HSE06 and DD-r²SCAN, and missed in the other two. 55 of 57 were found, and missed by 0.13 eV on average (10% of the gap), and by up to 0.67. DD-r²SCAN's missed by 0.13, HISS's by 0.18 and r²SCAN's by 0.28. Differences within a host missed by 0.14 eV, which is 90% of their mean size, though those over 0.2 eV had the right sign in 93% of pairs. The only three in oxides (Ga₂O₃ and ZnO) were all about 0.4 eV too shallow (34 to 71% of their depth). HSE06's gaps of GaN and AlN are 8% too narrow, and the other hybrids' 5 to 16% too wide. Oxides' gaps may be further off.", "relaxation_energies": "Missed. 20 were too large by 0.17 eV on average (53% of the measured mean), as an offset and not a factor, and the other hybrids' were larger still. In GaN about 0.07 eV of that comes from how the measured ones are defined. Changes within a host were good to 28%, and those over 0.1 eV had the right sign in 96% of pairs. Ten phonon energies were 37% too low, largely as they leave out the ions beyond the cell.", "light": "Missed. All 16 energies were too low, by 0.45 eV on average (17%; DD-r²SCAN's missed by 12% and HISS's by 11%) and by up to 1.3 in ZnO, though changes over 0.2 eV within a host all had the right sign. Ten widths in GaN were within 11% on average, but their order was unreliable.", "cross_sections": "Missed badly. 30 of 44 got a value. The 16 that release under three times their relaxation energy were off by a median factor of 10, and by up to 10⁵. The other 14 were off by a median factor of about 6,000, and by up to 10¹⁰ or more, nearly all too low, as were all 7 at attractive centres.", "barriers": "Missed. The cross-sections' own had a value for only 11, which missed by 0.02 eV on average, or as much as their size. Of the 16 classical barriers on the curves, 8 were under 0.1 eV, and the rest were 0.12 to 2.3 eV. So a high barrier or a small cross-section here doesn't show that the real capture is slow."}, "known_error": "A random sample, of 69 levels of 25 defects, was repeated in HSE06 in a cell about twice as large, at one k-point. In gaps over 2 eV the levels moved by 0.3% of the gap on average, the relaxation energies by 1.5% of their mean and the barriers by 5% of theirs. In narrower gaps those were 1.3%, 7% and 27%, the last mostly in a few cases. Cross-sections typically moved under twofold, but at worst by over 10⁵ (in Ge). By the later, fuller set of those repeats, about one in nine distances between the minima, and one in seven Huang–Rhys factors, moved by 10% or more. Searching 26 crossings in all coordinates changed their barriers by about 20% of their mean, and lowered 5 by over 0.1 eV. In a small cell, VASP's HSE06 repeated 172 sums of the two relaxation energies to 0.3% of their mean in the wider gaps, and to 0.5% in the narrower. In one more it ended in another electronic state, and was 55% higher. A barrier that rests on an extended curve is rough. Searching 61 defects again, with three times the random moves, found a lower state at 7 of their 183 stable charges (4%).", "definitions": "Q is the mass-weighted distance along the straight line from the higher charge's minimum (x = 0) to the lower's (x = 1). A charge's relaxation energy is its energy at the other's structure above its own minimum. Its phonon energy is from the cell's curvature along Q about that minimum, and its Huang–Rhys factor counts the phonons in its relaxation. A barrier on the curves is the least classical energy at which the two states meet, with the carrier at its band's edge. Tunnelling or a crossing off the line can make a real activation energy far lower, and a repulsive centre's field adds to it. Marcus's is (released − λ)²/4λ, for the mean relaxation energy λ, where the two are within twofold. A capture is inverted if it releases more than the final charge's relaxation energy. Light's energies are vertical ones, between the level and that band's edge. They're given where they lie in the gap and both charges keep the carrier on the defect, and don't show that it glows. A width is at half height, for a Gaussian. It takes one vibration along the line for all those in the cell, and so is narrower than they would give wherever soft and stiff ones both take part. A cross-section is for direct capture by many phonons alone, into one final structure, and is the coefficient over √(3kT/m), with the density-of-states mass. It leaves out capture through excited or hydrogen-like states, other vibrations, Auger capture and light, so a real one can be far larger. The carrier is taken to be in its band, though many oxides trap holes by themselves. A host's atom between the sites, with an empty site beside it, has sometimes just swung aside by about 1 Å, with its bonds whole. A small v is a vacancy.", "notes_with_values_in_HSE06_unless_they_name_another_method": ["In this host HSE06 traps a hole with no defect, about 0.11 eV from its band's edge. So a defect binds one only by as much as its level is deeper than that.", "Some of these results are doubtful; see the notes after them."], "band_gap_eV": {"HSE06": 5.72, "DD-r²SCAN": 6.58, "HISS": 6.58, "r²SCAN": 4.59}, "level_above_valence_band_eV": {"HSE06": 4.96, "DD-r²SCAN": 5.53, "HISS": 5.74, "r²SCAN": 4.15}, "distance_between_the_minima_u½Å": {"HSE06": 5.74, "DD-r²SCAN": 5.74, "HISS": 5.64, "r²SCAN": 5.77}, "longest_move_of_an_atom_Å": {"HSE06": 0.57, "DD-r²SCAN": 0.55, "HISS": 0.56, "r²SCAN": 0.53}, "part_of_each_relaxation_energy_from_ions_beyond_the_cell_eV": 0.28, "states": [{"charge": -1, "net_spin_μB": 2, "structure_in_HSE06": "One W lies 0.43 Å from a 7-fold site of Hf, with 1 H at 1.71 Å and 7 O at 2.01 to 2.67 Å. One H lies between the sites, with 1 W at 1.71 Å, 1 Hf at 2.04 Å and 4 O at 2.04 to 2.24 Å. Those two atoms are 1.71 Å apart.", "relaxation_energy_eV": {"HSE06": 1.62, "DD-r²SCAN": 1.71, "HISS": 1.74, "r²SCAN": 1.55}, "phonon_energy_meV": {"HSE06": 21, "DD-r²SCAN": 22, "HISS": 22, "r²SCAN": 21}, "Huang_Rhys_factor": {"HSE06": 67.0, "DD-r²SCAN": 69.0, "HISS": 69.0, "r²SCAN": 65.0}}, {"charge": -2, "net_spin_μB": 1, "structure_in_HSE06": "One W lies 0.60 Å from a 7-fold site of Hf, with 1 H at 1.73 Å, 5 O at 2.03 to 2.26 Å and 1 Hf at 2.72 Å. One H lies between the sites, with 1 W at 1.73 Å, 1 Hf at 1.99 Å and 2 O at 2.07 to 2.19 Å. Those two atoms are 1.73 Å apart.", "relaxation_is_a_rough_one_from_an_extended_curve_in": "r²SCAN", "relaxation_energy_eV": {"HSE06": 1.15, "DD-r²SCAN": 1.18, "HISS": 1.18, "r²SCAN": 1.09}, "phonon_energy_meV": {"HSE06": 22, "DD-r²SCAN": 22, "HISS": 22, "r²SCAN": 21}, "Huang_Rhys_factor": {"HSE06": 43.0, "DD-r²SCAN": 44.0, "HISS": 44.0, "r²SCAN": 41.0}}], "electron_capture": {"reaction": "W_Hf–H_i(-1) + e⁻ → W_Hf–H_i(-2)", "centre": "repulsive", "energy_released_eV": {"HSE06": 0.76, "DD-r²SCAN": 1.05, "HISS": 0.84, "r²SCAN": 0.44}, "barrier_on_the_curves_eV": {"HSE06": 0.07, "DD-r²SCAN": 0.01, "HISS": 0.05}, "Marcus's_barrier_eV": {"HSE06": 0.07, "DD-r²SCAN": 0.03, "HISS": 0.07, "r²SCAN": 0.15}, "absorbed_light_that_frees_the_carrier_eV": {"HSE06": 2.38, "DD-r²SCAN": 2.76, "HISS": 2.57, "r²SCAN": 1.99}, "direct_multiphonon_cross_section_at_300_K_cm²": {"HSE06": 1.7e-18, "DD-r²SCAN": 1.5e-17, "HISS": 3.2e-18, "r²SCAN": 2.7e-20}, "its_range_among_the_hybrids_in_decades": 0.9, "in_HSE06": {"coupling_eV_per_u½Å": 0.0041, "coupling_taken_at": "W_Hf–H_i(-2)", "Sommerfeld_factor_at_300_K": 0.009, "coefficient_at_300_K_cm³_per_s": 1.6e-11, "cross_section_cm²": {"150 K": 2.2e-19, "450 K": 4.7e-18}, "its_activation_energy_near_300_K_eV": 0.07}}, "hole_capture": {"reaction": "W_Hf–H_i(-2) + h⁺ → W_Hf–H_i(-1)", "centre": "attractive", "energy_released_eV": {"HSE06": 4.96, "DD-r²SCAN": 5.53, "HISS": 5.74, "r²SCAN": 4.15}, "barrier_on_the_curves_eV": {"HSE06": "over 2.5", "DD-r²SCAN": "over 2.5", "HISS": "over 2.5"}, "Marcus's_barrier_eV": {"HSE06": 2.31, "DD-r²SCAN": "over 2.5", "HISS": "over 2.5", "r²SCAN": 1.52}, "emitted_light_eV": {"HSE06": 3.34, "DD-r²SCAN": 3.82, "HISS": 4.0, "r²SCAN": 2.6}, "its_width_at_0_K_eV": {"HSE06": 0.5, "DD-r²SCAN": 0.51, "HISS": 0.52, "r²SCAN": 0.49}, "doubts_on_the_cross_section": "In HSE06 the capture releases over three times its relaxation energy, where one vibration gives far too little, and other routes usually take over. An attractive centre often captures much faster through its hydrogen-like states.", "direct_multiphonon_cross_section_at_300_K_cm²": {"HSE06": "under 1e-24", "DD-r²SCAN": "under 1e-24", "HISS": "under 1e-24", "r²SCAN": "under 1e-24"}, "in_HSE06": {"coupling_eV_per_u½Å": 0.026, "coupling_taken_at": "W_Hf–H_i(-1)", "Sommerfeld_factor_at_300_K": 30.0}}, "agreement_between_methods": {"the_level_lies": {"in the gap's upper half": "HSE06, DD-r²SCAN, HISS and r²SCAN"}, "the_lower_barrier_on_the_curves_is": {"the electron's": "HSE06, DD-r²SCAN, HISS and r²SCAN"}, "the_electron's_capture_is": {"not inverted": "HSE06, DD-r²SCAN, HISS and r²SCAN"}, "the_hole's_capture_is": {"inverted": "HSE06, DD-r²SCAN, HISS and r²SCAN"}, "range_of_λ_among_the_hybrids_as_percent_of_its_mean": 5}, "atoms_in_HSE06": {"orbital_that_takes_the_carrier": "By Löwdin's projections at x = 0.4 and one k-point, which can make like atoms differ, it has 70% on W1 (mostly d) and 6% on Hf3 (mostly d), and 1% on the half of the atoms that is furthest from the defect.", "bonds_and_near_distances_that_change_most_Å_from_-1_to_-2": ["O6–W1 2.341 → 2.814", "Hf3–W1 3.181 → 2.718", "Hf4–O2 3.360 → 2.907", "Hf3–O12 2.218 → 2.467", "Hf3–O11 2.156 → 2.289", "O9–W1 2.669 → 2.796"], "columns": "atom | place at x = 0, in Å from the defect's middle | move to x = 1, in Å | moments at x = 0 and 1, in μB | Bader charges likewise", "nearest_atoms": ["H1 | 0.08 -0.82 0.21 | 0.43 0.15 0.35 | 0.01 0.01 | -0.39 -0.43", "W1 | -0.08 0.82 -0.21 | 0.14 0.07 0.22 | 1.50 0.73 | 2.29 1.92", "O1 | 1.19 -0.20 -1.38 | -0.10 0.02 0.01 | 0.06 0.04 | -1.29 -1.31", "O2 | 0.46 0.75 1.74 | -0.26 0.14 0.32 | 0.08 0.02 | -1.30 -1.30", "Hf1 | -0.60 -1.01 2.13 | -0.02 -0.01 0.05 | 0.01 0.01 | 2.72 2.69", "O3 | 1.55 2.13 -0.19 | 0.04 0.09 -0.06 | 0.05 0.04 | -1.33 -1.31", "O4 | -1.89 0.06 0.55 | 0.06 -0.05 0.03 | 0.04 0.02 | -1.36 -1.38", "O5 | -1.29 -2.51 0.73 | 0.03 0.01 -0.01 | 0.00 0.00 | -1.40 -1.41", "O6 | -1.26 0.11 -2.10 | -0.13 -0.10 -0.13 | 0.04 0.01 | -1.39 -1.38", "O7 | -1.23 2.66 0.71 | 0.05 -0.01 -0.01 | 0.02 0.01 | -1.38 -1.38", "O8 | 1.55 -2.90 -0.21 | 0.00 -0.01 0.01 | 0.00 0.00 | -1.36 -1.37", "O9 | -0.85 2.68 -1.97 | 0.01 -0.04 -0.01 | 0.03 0.01 | -1.38 -1.38", "O10 | 1.14 -2.04 2.39 | 0.00 -0.01 0.03 | 0.00 0.00 | -1.36 -1.37", "Hf2 | -2.36 -1.42 -0.92 | 0.02 0.02 -0.01 | 0.03 0.02 | 2.76 2.77", "Hf3 | 2.31 1.61 1.73 | -0.15 -0.09 -0.11 | 0.02 0.01 | 2.75 2.59", "O11 | 3.87 2.71 0.72 | 0.02 0.00 0.00 | 0.00 0.00 | -1.41 -1.42", "Hf4 | -1.02 1.14 4.73 | 0.02 -0.01 -0.03 | 0.00 0.00 | 2.77 2.77", "O12 | 3.45 2.63 3.33 | 0.03 0.02 0.04 | 0.00 0.00 | -1.41 -1.41"]}, "curves_in_HSE06": {"columns": "x | Q in u½Å | the cell's energy in eV above its own minimum, of W_Hf–H_i(-1) | of W_Hf–H_i(-2). Brackets mark a point that the curve leaves out, as one charge's electrons are changing their state there or before it, and a dash one that wasn't obtained.", "points": ["-0.98 | -5.62 | 2.649 | –", "-0.76 | -4.38 | 1.441 | –", "-0.54 | -3.08 | 0.639 | –", "-0.30 | -1.73 | 0.181 | (1.233)", "0.00 | 0.00 | 0.000 | 0.863", "0.20 | 1.15 | 0.064 | 0.657", "0.40 | 2.30 | 0.239 | 0.439", "0.60 | 3.44 | 0.506 | 0.228", "0.80 | 4.59 | 0.866 | 0.066", "1.00 | 5.74 | 1.336 | 0.000", "1.31 | 7.49 | 2.336 | 0.204", "1.51 | 8.67 | 3.252 | 0.634", "1.73 | 9.91 | 4.495 | 1.434", "1.94 | 11.13 | 6.037 | 2.638"]}, "host_crystal": {"primitive_cell_Å": ["5.1136 0.0000 -0.0068", "0.0000 5.1816 0.0000", "-0.8647 0.0000 5.2237"], "supercell_matrix": [[-1, 2, -1], [1, 2, 1], [2, -1, -1]], "nearest_image_Å": 12.4, "means_over_directions_in_r²SCAN": {"optical_permittivity": 4.55, "static_permittivity": 17.6, "mean_longitudinal_optical_phonon_meV": 83}, "masses_of_one_band_and_valley_in_HSE06": {"electron": {"density_of_states": 1.6, "harmonic_mean": 1.3}, "hole": {"density_of_states": 3.1, "harmonic_mean": 2.7}}}, "notes_on_the_results": {"notes_with_values_in_HSE06_unless_they_name_another_method": ["This W_Hf–H_i(-1) lies 0.07 eV above the lowest that was found at that charge, and so is metastable. The level between the two charges' lowest states is at 5.03 eV from the valence band's edge."]}, "run_times": ["HSE06 relaxation and search for lower electronic states in our DFT code, 4 runs (145 atoms): 33 to 49 s each on one H100.", "HSE06 in our DFT code: both charges' relaxations, the points of both curves, and the searches for lower electronic states (145 atoms): 335 s on one H100.", "HSE06 relaxation of the perfect supercell, and band edges in the primitive cell, in our DFT code (144 atoms): 19 s on one H200.", "HSE06 electron–phonon couplings with the band edges in our DFT code (145 atoms): 285 s on one H100.", "DD-r²SCAN in our DFT code: both charges' relaxations, the points of both curves, and the searches for lower electronic states (145 atoms): 435 s on one H100.", "DD-r²SCAN relaxation of the perfect supercell, and band edges in the primitive cell, in our DFT code (144 atoms): 17 s on one H200.", "HISS in our DFT code: both charges' relaxations, the points of both curves, and the searches for lower electronic states (145 atoms): 421 s on one H100.", "HISS relaxation of the perfect supercell, and band edges in the primitive cell, in our DFT code (144 atoms): 49 s on one H200.", "r²SCAN in our DFT code: both charges' relaxations, the points of both curves, and the searches for lower electronic states (145 atoms): 1,633 s on 32 vCPUs (AMD EPYC 9755).", "r²SCAN relaxation of the perfect supercell, and band edges in the primitive cell, in our DFT code (144 atoms): 20 s on 32 vCPUs (AMD EPYC)."]}